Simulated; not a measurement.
{"formula": "MgAu4", "space_group": "I4/m", "property": "optical response and colour of a metal", "method": {"name": "r²SCAN", "program": "dft", "known_error": "In our tests on 21 metals, its reflectance near 633 nm missed the measured one by 4 percentage points in the median, but by 19 to 28 in copper, TiN and AuAl₂, and in an earlier test by 38 in VN."}, "notes": ["The spectrum is that of independent particles, without local fields or spin–orbit coupling. The free electrons' damping isn't calculated, but taken as 0.1 eV. The transitions between bands are smeared by 0.1 eV, and their lifetimes, which would smooth peaks and dips, are left out.", "A reflectance is a flat surface's at normal incidence, and the colour is that of its mirror reflection in daylight. They and ε are means over polarisations. The film is free-standing and has that mean ε, and the sunlight is AM1.5G. The sphere is far smaller than the wavelength, and a value for a range is a mean over photon energy.", "r²SCAN puts the filled d bands of Au too high, so any transitions from them begin too low, in a true metal by some tenths of an eV.", "The lowest plasmon is taken as the first energy at which ε₁ rises through zero with an ε₂ under 2, or under 5 if that zero is sharp."], "values": {"unscreened_plasma_energy_of_free_electrons_eV": 7.76, "least_unscreened_plasma_energy_over_polarisations_eV": 7.63, "polarisation_of_plasmon_and_onset": "none, as they are those of the mean ε", "lowest_plasmon_eV": null, "interband_onset_eV": null, "reflectance_percent": {"450 nm": 55, "550 nm": 68, "633 nm": 80, "650 nm": 81}, "permittivity_at_633_nm": {"ε1": -15, "ε2": 8.0}, "interband_ε2": {"0.5 eV": 37, "0.75 eV": 30, "1 eV": 41, "1.25 eV": 18, "1.5 eV": 12, "2 eV": 6.9, "3 eV": 7.0, "5 eV": 4.1}, "plasmonic_quality_−ε1/ε2_at_633_nm": 1.8, "colour_CIELAB": {"L*": 86, "a*": 5, "b*": 13, "C*": 14}, "sunlight_absorbed_by_an_opaque_piece_percent": 23, "daylight_through_a_10_nm_film_percent": 42, "width_of_hyperbolic_range_eV": 0.0, "absorption_of_a_small_sphere_in_water_um2_per_um3": {"400 to 700 nm": 28, "700 to 1350 nm": 2.2}, "mean_interband_ε2_from_800_to_2500_nm": 28}, "structure": {"cell": {"a": 6.511, "c": 4.098}, "sites": [["Mg", "2a", 0, 0, 0], ["Au", "8h", 0.2025, 0.3979, 0]], "relaxed_in": "r²SCAN", "starting_structure": "a calculated one from the Alexandria database"}, "ground_state": {"method": "r²SCAN", "program": "dft", "energy_above_hull_meV_per_atom": 4, "magnetic_order": "none"}, "notes_on_the_results": {"notes": ["The free electrons' plasma energy is 7.76 eV (7.8 across c and 7.6 along c). The mean ε₁ first rises through zero at 5.57 eV, but with an ε₂ of 3.9 that is too damped to count as a plasmon. With such a loss a zero counts only if its width is under a fifth of its energy, and this one's width is more than that energy. The mean ε has no plasmon up to 21 eV.", "Up to 8 eV, the mean ε₂ of the transitions between bands has a local peak of 45 at 0.9 eV. It is already over 1 at 0.3 eV, the lowest energy that is looked at, so no onset is given.", "At 633 nm, depending on the polarisation, it reflects 78% across c and 82% along c, a contrast of 4 points.", "The absorption of a small sphere of it in water has no strong, clear peak between 0.5 and 5 eV, but rises to 94 μm² per μm³ by 5 eV. The sphere's plasmon needs ε₁ near −3.5 and a small ε₂.", "From 7.22 eV to 7.78 eV, ε₁ is negative for one polarisation and positive for another, and that is the widest of several such stretches. But to count as hyperbolic it has to be larger in size than ε₂ in both, and no such range is 0.05 eV wide. Within that stretch it comes nearest at 7.52 eV, where ε is −0.07 + 3.5i across c and 0.21 + 3.7i along c."]}, "run_times": {"this_property": ["r²SCAN single point with independent-particle optics (5 atoms, 768 k-points, 27 empty bands, k·p interpolation between the k-points): 5.3 min on 4 vCPUs (AMD EPYC)."]}}